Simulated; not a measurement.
{"fragment": "RhH", "formula": "RhH", "face": "Rh(111)", "about": "Part of a network of reactions for the thermal atomic layer deposition of Rh on itself. The slab was cut from the crystal at rev-vdW-DF2's lattice (a = 3.811 Å), and is 6.6 Å thick, with its lowest 50% of atoms held. In rev-vdW-DF2's tests of this slab with Cl, CO and an adatom, a finer k-mesh than the energies' moved an energy of adsorption by up to 0.01 eV (0.6%), a wider cell (where the site was the same) by 0.04 eV (2.1%), and more held layers by 0.06 eV (3.0%), where the percentages are of those energies' mean size. The clean slab has no moment in rev-vdW-DF2, but r²SCAN+rVV10 has a magnetic state that is 3 meV an atom lower, which isn't used.", "method": "Plane-wave PAW DFT. rev-vdW-DF2 made the structures and vibrations, from starts that learned potentials proposed, and r²SCAN+rVV10, optB88-vdW and RPBE are single points on those structures. optB88-vdW is close kin to rev-vdW-DF2, so their agreement shows little, and RPBE has no dispersion, so it binds large fragments too weakly. A star marks what is adsorbed. Each fragment is alone in its cell on a clean face, where a film that grows is crowded and rough. Energies are electronic, with no zero-point energy unless they say so. The slab is Rh64, with its lowest 32 atoms held, in a cell of 1.01 nm² by 22.5 Å, with a dipole correction. Its k-mesh is 2×2 shifted for structures and 3×3 shifted for energies, which are extrapolated from a Gaussian smearing of 0.2 eV. Each energy had a search for lower electronic states. rev-vdW-DF2's also tested for a magnet, and the other methods have spin only where it found one. Free molecules and solids were relaxed in rev-vdW-DF2 too, in cells and meshes of their own, and each method has one cutoff for them and the slab. Atoms count as bonded within 1.22 times the sum of their covalent radii plus 0.1 Å, and hollows of different stacking aren't told apart. Wavenumbers are with the slab held still, so by the reduced mass the stretch of a bond to one of its atoms is too low, by up to about half where that atom is much the lighter.", "search": "The learned potential PET-MAD relaxed 32 starts, which were made by docking it at random sites. It then tried 16 changes to the lowest. Another learned potential relaxed 48 more starts. DFT relaxed 3 of the proposed structures.", "known_errors": ["Against 9 binding energies of H, O and small molecules on Ru, Rh and Ir, derived from measurements, the mean absolute error was 0.33 eV (29% of the mean size) in rev-vdW-DF2, 0.49 (43%) in r²SCAN+rVV10, 0.33 (29%) in optB88-vdW and 0.29 (25%) in RPBE. In rev-vdW-DF2, all of them were too strong. RPBE's error is mostly that of NH₃ and two alkanes, which it binds too weakly or not at all. In rev-vdW-DF2, 7 differences between them of over 0.2 eV (0.61 on average) were 25% off, and 100% had the right sign. So rev-vdW-DF2 missed our pass mark (0.2 eV and 25%, with differences under 50% off and 85% right in sign). Trends between faces are barely tested. No measured case had a halogen, a precursor or a large ligand, or was on Mo or a compound.", "In all 26 whole reactions that were checked against tabulated enthalpies (of metal halides, carbonyls and RuO₄), all four methods put the way from the gaseous precursor to the film too far uphill, by a mean 1.6 to 1.9 eV a molecule (47% to 57% of the mean size). Their spread doesn't show this error, and how it's shared among the steps is unknown.", "A random 75 early fragments were searched again, about three times as hard and from another seed. In rev-vdW-DF2 that found a state over 0.1 eV lower (3% of a mean formation energy) in 6 of them, by at most 0.8 eV. The larger ones among them had had about 50 to 65 starts on PET-MAD, where later ones have 112."], "formation_energy_eV": {"reaction": "Rh(solid) + 0.5 H2(g) → RhH*", "rev-vdW-DF2": 0.99, "r²SCAN+rVV10": 0.94, "optB88-vdW": 0.95, "RPBE": 0.9, "range": "0.09 eV, 10% of their mean size (0.05 eV without RPBE)", "signs": "agree"}, "in_rev-vdW-DF2": {"bonded": "Rh to 3 Rh; H to 1 Rh", "bonds_to_the_slab_Å": {"Rh1–Rh(s)": [2.47, 2.47, 2.65], "H2–Rh(s)": [1.8]}, "own_bonds_Å": {"Rh1–H2": 1.67}, "bader_charge_e": -0.03, "bader_charges_e": {"Rh1": 0.08, "H2": -0.11}, "work_function_eV": {"clean": 5.43, "with_it": 5.04}, "d_band_centre_of_the_bonded_atoms_when_clean_eV": -1.77, "largest_move_of_a_slab_atom_Å": 0.08, "wavenumbers_cm-1": "80 91 181 274 962 1434", "poses_and_their_eV_above_it_on_the_structures_mesh": [["Rh to 3 Rh; H to 1 Rh", 0.0], ["Rh to 3 Rh; H to 1 Rh", 0.03], ["Rh to 3 Rh; H to 2 Rh", 0.12]], "structure_Å": "Rh1 0.00 0.00 2.00; H2 0.00 -1.67 1.87; Rh(s) 1.39 0.53 0.03; Rh(s) -1.39 0.54 0.03; Rh(s) 0.00 -1.82 0.08"}, "run_times": ["a search for a fragment's poses with the learned potential PET-MAD (66 atoms): 101 s on 16 vCPUs (AMD EPYC).", "relaxations with a learned potential, and not DFT (66 atoms): 5 s on one shared H100.", "rev-vdW-DF2 relaxation of a slab, 4 runs (64 to 66 atoms): 27 to 105 s each on 16 vCPUs (AMD EPYC).", "rev-vdW-DF2 single point on a slab, with a search for lower electronic states, 3 runs (64 to 66 atoms): 21 to 351 s each on 16 vCPUs (AMD EPYC).", "r²SCAN+rVV10 single point on a slab, with a search for lower electronic states, 2 runs (64 to 66 atoms): 103 to 165 s each on 16 vCPUs (AMD EPYC).", "optB88-vdW single point on a slab, with a search for lower electronic states, 2 runs (64 to 66 atoms): 43 to 53 s each on 16 vCPUs (AMD EPYC).", "RPBE single point on a slab, with a search for lower electronic states, 2 runs (64 to 66 atoms): 26 to 47 s each on 16 vCPUs (AMD EPYC).", "rev-vdW-DF2 force constants of an adsorbate by finite differences in the DFT code (66 atoms): 210 s on 16 vCPUs (AMD EPYC)."]}